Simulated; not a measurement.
{"formula": "Hg2GeF8", "space_group": "C2/m", "property": "spin–orbit splittings at the band edges", "method": {"name": "r²SCAN with spin–orbit coupling", "program": "dft", "known_error": "In our tests on 11 semiconductors with no atom heavier than tellurium, r²SCAN's split-off energies were typically 5% under the measured ones (in Carrier and Wei, arXiv:cond-mat/0403409), while its gaps are usually too narrow, and its spin splittings have had only one test against measurement (Sakano et al., arXiv:1205.3005)."}, "notes": ["The bands, and so the gap, were made self-consistent with spin–orbit coupling, with no atom moved.", "The crystal has an inversion, which with time reversal keeps every level twofold, so no band's spins are split.", "Coordinates of k are in the reciprocal axes of the conventional cell.", "The remaining notes are on the crystal's structure and ground state.", "The gap of a halide in r²SCAN is typically 25 to 35% too narrow, by our tests.", "With spin–orbit coupling a gap in r²SCAN is usually too narrow, so it needn't be nearer the real one than the gap without."], "structure": {"cell": {"a": 9.287, "b": 7.39, "c": 4.561, "beta": 109.12}, "sites": [["Hg", "4i", 0.3384, 0, 0.6415], ["Ge", "2a", 0, 0, 0], ["F", "4i", 0.1172, 0, 0.7601], ["F", "4i", 0.4071, 0, 0.196], ["F", "8j", 0.1234, 0.1709, 0.2428]], "relaxed_in": "r²SCAN", "starting_structure": "a calculated one from the Alexandria database"}, "values": {"r²SCAN_gap_without_the_coupling_eV": 2.18, "r²SCAN_gap_with_the_coupling_eV": 2.05, "valence_top_at": "near k = (0.92, 0.03, −0.33)", "conduction_bottom_at": "Γ", "valence_spin_splitting_meV": 0, "valence_spin_splitting_coefficient_α_eV_Å": 0, "conduction_spin_splitting_meV": 0, "conduction_spin_splitting_coefficient_α_eV_Å": 0}, "ground_state": {"method": "r²SCAN", "program": "dft", "energy_above_hull_meV_per_atom": 9, "magnetic_order": "none"}, "notes_on_the_results": {"notes": ["Without the coupling, neither edge is a threefold level that lies clear of the other bands, so no split-off energy is given."]}, "run_times": {"this_property": ["r²SCAN+SOC single point with band energies (11 atoms, 75 k-points, with a search for the band edges over many further k-points): 9 s on 16 vCPUs (Intel Xeon)."]}}